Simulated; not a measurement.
{"formula": "CsLaS2", "space_group": "R-3m", "property": "band gap", "method": {"name": "HSE06, without phonons or spin–orbit coupling, but for the values that name the coupling", "program": "dft", "known_error": "In our tests on 150 semiconductors to which it gave 1 to 4 eV, HSE06 missed the measured gap by 0.3 eV on average, and was up to about 1 eV too narrow in ionic ones."}, "notes": ["Coordinates of k are in the reciprocal axes of the conventional cell."], "structure": {"cell": {"a": 4.31, "c": 24.087}, "sites": [["Cs", "3a", 0, 0, 0], ["La", "3b", 0, 0, 0.5], ["S", "6c", 0, 0, 0.2298]], "relaxed_in": "r²SCAN+rVV10", "starting_structure": "a calculated one from the Materials Project"}, "values": {"band_gap_eV": 3.32, "gap_type": "indirect", "valence_top_at": "Γ", "conduction_bottom_at": "zone-boundary point k = (0, 0.5, 1)", "least_direct_gap_eV": 3.53, "least_direct_gap_at": "zone-boundary point k = (0, 0.5, 1)", "band_gap_with_spin_orbit_eV": 3.27}, "ground_state": {"method": "r²SCAN+rVV10", "program": "dft", "energy_above_hull_meV_per_atom": 0, "band_gap_eV": 2.76, "magnetic_order": "none"}, "notes_on_the_results": {"notes": ["The gap with spin–orbit coupling is HSE06's, less the 0.05 eV that the coupling takes from the gap in r²SCAN on this structure."]}, "run_times": {"this_property": ["HSE06 single point with band energies (4 atoms, 81 k-points, bands at 4 k-points): 8 s on 16 vCPUs (AMD EPYC).", "r²SCAN single point, 2 runs (4 atoms): 6 s (81 k-points) and 7 s (338 k-points) on 4 vCPUs (AMD EPYC).", "r²SCAN single point with band energies, 3 runs (4 atoms, 81 k-points): from 5 s (bands at 15 k-points) to 8 s (bands at 51 k-points) on 4 vCPUs (AMD EPYC), summing to 20 s.", "r²SCAN+SOC single point with band energies (4 atoms, 81 k-points, with a search for the band edges over many further k-points): 7 s on 16 vCPUs (AMD EPYC).", "Together these used 6.2 vCPU-minutes.", "Of these, the runs added for a study of the band edges with spin–orbit coupling (methods run: r²SCAN, r²SCAN+SOC) used 4.1 vCPU-minutes.", "A calculation may also rest on runs that weren't added for it."]}}